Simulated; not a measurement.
{"formula": "Rb2VOF4", "space_group": "Pna2_1", "property": "magnetic ground state among collinear orders", "method": {"name": "r²SCAN+U (U = 1 eV on V)", "program": "dft", "known_error": "On oxides and halides with a U in our tests, it told rightly whether a magnet has a net moment or is an antiferromagnet in 158 of 184, missed measured ordered moments by 0.3 μB on average, and gave an order to 10 of 11 that really have none. Its competing phases and elements may have used any of our builds. Put on one zero, their energies agreed within 0.13 meV per atom in nine of ten, but about one magnetic run in fifty ended in another state."}, "notes": ["The moments are spins alone, and a site's is that within a sphere whose radius is about 0.4 of its atom's shortest bond.", "In our tests on five chlorides and bromides, the gap in r²SCAN with a U was up to 1.5 eV too narrow. We have tested no fluoride, whose gap may be several eV too narrow.", "A U can give moments to a compound with one d electron that really has none, as it does the metal SrVO₃, and VO₂, whose ions really pair."], "caution": "Some of these results are doubtful; see the notes after them.", "structure": {"cell": {"a": 7.569, "b": 11.886, "c": 5.845}, "sites": [["Rb", "4a", 0.0131, 0.2215, 0], ["Rb", "4a", 0.1685, 0.4124, 0.4966], ["V", "4a", 0.1804, 0.0698, 0.52], ["O", "4a", 0.1925, 0.6195, 0.2172], ["F", "4a", 0.0011, 0.0016, 0.7183], ["F", "4a", 0.0193, 0.1903, 0.4785], ["F", "4a", 0.1944, 0.6161, 0.7538], ["F", "4a", 0.2199, 0.4215, 0.9842]], "relaxed_in": "r²SCAN+U (U = 1 eV on V)", "starting_structure": "a guess, made by putting other elements into another crystal's structure, and relaxing or resizing it with learned potentials"}, "values": {"magnetic_order": "ferromagnetic", "kind_of_order_is_decided_in_this_method": false, "net_moment_μB_per_formula_unit": 1.0, "magnetisation_T": 0.089, "site_moments_μB": {"V": 0.73, "O": -0.11}, "list_of_orders": [{"order": "parallel spins", "energy_meV_per_magnetic_atom": 0}, {"order": "spins opposed in none of the V–V pairs at 4.33 Å, all at 5.72 Å and none at 5.85 Å", "energy_meV_per_magnetic_atom": 0.0}, {"order": "spins opposed in none of the V–V pairs at 4.33 Å, half at 5.72 Å and none at 5.85 Å", "energy_meV_per_magnetic_atom": 0.1}, {"order": "spins opposed in half of the V–V pairs at 4.33 Å, half at 5.72 Å and none at 5.85 Å", "energy_meV_per_magnetic_atom": 0.1}, {"order": "spins opposed in all of the V–V pairs at 4.33 Å, half at 5.72 Å and none at 5.85 Å", "energy_meV_per_magnetic_atom": 0.2}]}, "ground_state": {"method": "r²SCAN+U", "program": "dft", "energy_above_hull_meV_per_atom": 0}, "notes_on_the_results": {"notes": ["By their coarse meshes of k-points, the list's energies can be several meV off.", "The lowest orders that were compared lie within 1 meV per magnetic atom of each other, so in this method the crystal would order only below about 10 K, if at all, unless other pairs of spins couple more strongly.", "The magnetic order is undecided, since the lowest states are too close to rank with confidence. One of them has opposed spins and no net moment, and the values are for another.", "This is the lowest state found from 13 collinear starts. The list's distances and energies, per V, are from rougher runs with fewer k-points, on the structure relaxed from parallel spins. With the full k-points, and relaxed only where that promised a gain, the best other state lies within 0.1 meV per V of it. In the rougher runs, an opposed order at +0.2 meV per V has a gap in r²SCAN+U that is 0.07 eV wider than parallel spins'. The list leaves out further states, from +0.1 up.", "The electrons with a U may settle in several states, and this is the lowest that a search found in this cell."]}}